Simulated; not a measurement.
{"formula": "La2Zn5Ga3", "space_group": "Ibam", "property": "orbital make-up of the electronic states", "method": {"name": "r²SCAN, with Löwdin's projections of the states", "program": "our DFT code", "known_error": "In our tests on 61 crystals, our DFT code and VASP agreed within 0.05 eV on a centre and 1 point on a share nine times in ten, but another choice of orbitals often changes a share by 10 to 60% of itself, and typically moves a centre by 0.1 eV, or by 0.3 for an early metal's d and 0.7 for a metal's p."}, "notes": ["Our DFT code projects the states on free atoms' orbitals, made orthogonal by Löwdin's method, and our own script averages over energy, so counts and shares are approximate.", "A shell's centre is the mean energy of the middle 80% of its filled states, over all its element's atoms, and its marks are the means around their 10% and 90% points. Its count includes its share of the bonds, so a formally empty shell has one too.", "In our tests against measurement (in arXiv:1505.05245 and arXiv:2007.11150), r²SCAN put the d states of Zn and Cd 1.6 to 3.2 eV too high.", "Energies are from the Fermi level, and states are counted down to −12 eV, or −17 for La 5d, Zn 3d, Ga 4s and Ga 4p. A shell may have gaps between its marks, so its centre is a mean and needn't be a level. Weight in a distant band can pull a mark far out, and the centre too.", "Densities of states are of both spins, and are converged to about 5%, except beside narrow peaks and in dips. Those at the Fermi level are averaged over about 0.1 eV, so beside a steep edge they take in its tail.", "The rest of the states lies in shells that aren't named, such as most elements' outer s, or in no orbital, as between the atoms. Most metals' empty p shells aren't projected on, so their neighbours' counts and shares take in part of that weight.", "The d shell of La is wide enough to take in part of the neighbours' states, so its weight in the filled states and at the Fermi level can be too high.", "The f shell of La is empty in the free atom, so its count is mixed in from other states, and its weight in the filled states and at the Fermi level depends much on the projection."], "structure": {"cell": {"a": 10.517, "b": 12.163, "c": 6.074}, "sites": [["La", "8j", 0.2474, 0.3759, 0], ["Zn", "4a", 0, 0, 0.25], ["Zn", "8g", 0, 0.2459, 0.25], ["Zn", "8j", 0.128, 0.6272, 0], ["Ga", "4b", 0.5, 0, 0.25], ["Ga", "8j", 0.1357, 0.1255, 0]], "relaxed_in": "r²SCAN", "starting_structure": "a calculated one from the Alexandria database"}, "values": {"filled_shells": {"La 5d": {"electrons_per_atom": 2.5, "centre_eV": -2.12, "lower_mark_eV": -6.7, "upper_mark_eV": -0.3}, "La 4f": {"electrons_per_atom": 0.2, "centre_eV": -1.54, "lower_mark_eV": -5.0, "upper_mark_eV": -0.2}, "Zn 3d": {"electrons_per_atom": 9.9, "centre_eV": -7.41, "lower_mark_eV": -7.8, "upper_mark_eV": -7.0}, "Ga 4s": {"electrons_per_atom": 1.4, "centre_eV": -6.41, "lower_mark_eV": -8.8, "upper_mark_eV": -2.5}, "Ga 4p": {"electrons_per_atom": 2.9, "centre_eV": -2.43, "lower_mark_eV": -6.5, "upper_mark_eV": -0.6}}, "states_at_the_fermi_level_per_eV_per_atom": 0.28, "mean_states_per_eV_per_atom_in_ranges_from_the_fermi_level": {"−1.5 to 0 eV": 0.55, "−0.3 to 0 eV": 0.34, "0 to 0.3 eV": 0.29, "0 to 1.5 eV": 0.29}, "shares_at_the_fermi_level_percent": {"La 5d": 43, "Ga 4p": 29, "La 4f": 5, "Ga 4s": 2, "Zn 3d": 2, "the rest": 19}, "states_at_the_fermi_level_per_eV_per_atom_of_its_element": {"La 5d": 0.6, "La 4f": 0.072, "Zn 3d": 0.009, "Ga 4s": 0.021, "Ga 4p": 0.26}}, "ground_state": {"method": "r²SCAN", "program": "our DFT code", "energy_above_hull_meV_per_atom": 0, "magnetic_order": "none"}, "notes_on_the_results": {"notes": ["Within 1.5 eV of the Fermi level the density of states, per eV and atom and averaged over about 0.1 eV, is highest (0.70) at −1.20 eV. It stays above half of that from −1.63 to −0.18 eV, which reaches beyond those 1.5 eV. Within 1.5 eV of the Fermi level it is lowest (0.22) at +0.70 eV."]}, "run_times": {"this_property": ["Our DFT code, r²SCAN single point with density of states (20 atoms, 7×7×7 k-mesh, 12×12×12 k-mesh for the density of states): 2.0 min on 16 vCPUs (AMD EPYC)."]}}